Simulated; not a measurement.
{"formula": "BaGaSnH", "space_group": "P3m1", "property": "point defect", "of": {"defect": "Dy on Ba's site"}, "method": {"name": "r²SCAN supercell at one k-point, searched from several starting structures in PBEsol, corrected for its size, and set against HSE06's band edges, with the 4f electrons of Dy held in the core, as many as Dy³⁺ has", "program": "VASP 6.6.1, with our DFT code for the band edges and the permittivity, and pydefect 0.10.1 for the correction", "known_error": "This sort of defect wasn't checked systematically, but donors' levels deeper than 0.1 eV were 0.4 eV from measured ones on average, and anion vacancies' 0.6 eV; any level at which the 4f shell of Dy gains or loses an electron is missing, and so is any charge that needs one; formation energies were 0.5 eV off for Schottky and Frenkel pairs, nearly all in halides, and a like calculation of neutral oxygen vacancies was 0.8 eV off."}, "notes": ["Only the nearest neighbours are listed, so longer bonds may be left out.", "The remaining notes are on the crystal's structure and ground state.", "With spin–orbit coupling a gap in r²SCAN is usually too narrow, so it needn't be nearer the real one than the gap without."], "caution": "Some of these results are doubtful; see the notes after them.", "structure": {"cell": {"a": 4.561, "c": 5.387}, "sites": [["Ba", "1a", 0, 0, 0], ["Ga", "1b", "1/3", "2/3", 0.4172], ["Sn", "1c", "2/3", "1/3", 0.5419], ["H", "1b", "1/3", "2/3", 0.0985]], "relaxed_in": "r²SCAN", "starting_structure": "a calculated one from the Materials Project"}, "values": {"host_band_gap_eV": 0.82, "stable_charges": [1, 0], "transition_levels": [{"charges": "+1/0", "above_valence_band_eV": 0.82, "below_conduction_band_eV": 0.0, "kind": "shallow donor"}], "formation_energy_with_fermi_level_at_valence_band_top_eV": {"+1": 1.04, "0": 1.85}, "formation_energy_with_fermi_level_in_mid_gap_eV": 1.45, "growth_for_these_energies": {"chemical_potentials_from_elements_at_0_K_eV": {"Dy": -1.65, "Ba": -1.3}, "in_equilibrium_with": ["solid BaSn₂ from the Materials Project", "solid DyGa₂ from the Materials Project", "solid BaGaSn (structure by analogy)"]}}, "ground_state": {"method": "r²SCAN", "program": "our DFT code", "energy_above_hull_meV_per_atom": 0, "magnetic_order": "none"}, "notes_on_the_results": {"notes": ["Charges from +1 to −1 were calculated, in a supercell of 48 atoms whose images lie 10.6 Å apart. There, at one mean-value k-point, away from Γ, VASP relaxed ten defect structures with PBEsol, and then, with r²SCAN, the best at each charge that the defect held. A relaxation stops, often at its first step in the second functional, once it is predicted to gain under 4 meV more in the first or 8 meV in the second, and that gain is counted. One that runs out of steps may have up to 50 meV left. The size correction (after Kumagai and Oba) uses a static permittivity of 16 to 22 by axis. Across a direct gap of only 0.55 eV that permittivity may be too large, and so the correction too small.", "Aligned by the mean electrostatic potential, HSE06's valence-band top lies 0.12 eV below r²SCAN's, and its conduction-band bottom 0.20 eV above r²SCAN's, whose gap is 0.50 eV with the supercell's settings. These values leave out spin–orbit coupling, which narrows the ground state's gap by 0.13 eV. Unless it is said below, a deep level stays put while those edges move, so its depth changes by that edge's shift.", "The level (+1/0) is shallow: no deeper state of its electron was found by a search that began in PBEsol, and a hydrogen-like model with a calculated band mass of 0.074 free-electron masses binds it by under 0.01 eV.", "At a charge of +1, it has 3 H at 2.28 Å and 3 Sn at 3.63 to 3.67 Å, where Ba had 3 H at 2.69 Å and 3 Sn at 3.61 Å, and lies 0.3 Å off the site.", "By these energies the crystal can't form from H₂ at 1000 K and 1 bar (−0.71 eV for H), so the growth that needs the least of that gas is taken, whether or not it is the best.", "The 4f electrons of Dy are held in the core, so any band edge, level or trapping that they would bring is left out. At a charge of −1 the extra electrons spread widely from each of the search's usual starting structures that settled in PBEsol, whose conduction band lies too low. So four distorted starting structures were relaxed again at a k-point where that band lies 0.10 eV higher. None gave a settled structure with those electrons localised in the gap. A DX centre isn't ruled out.", "The remaining notes are on the crystal's structure and ground state.", "At its size, the gap in r²SCAN is typically 20 to 40% too narrow, by our tests, and can be under half the real one."]}, "run_times": {"this_property": ["Our DFT code, r²SCAN single point (4 atoms, 5×5×5 k-mesh): 6 s on 4 vCPUs (Intel Xeon).", "Our DFT code, HSE06 single point (4 atoms, 144 k-points): 18 s on 16 vCPUs (Intel Xeon).", "Our DFT code, r²SCAN single point with band energies (4 atoms, 243 k-points, bands at 4 k-points): 8 s on 4 vCPUs (Intel Xeon).", "Our DFT code, r²SCAN DFPT Γ-point phonons, permittivity and Born charges with their ground state (4 atoms, 448 k-points, 1,183-point k-mesh for the density and further k-points of its own for the field's response): 34 s on 16 vCPUs (AMD EPYC).", "pydefect, finite-size charge corrections, 9 runs: 2 to 4 s each on 4 vCPUs (Intel Xeon), summing to 23 s.", "Its runs, timed or not, include those on the perfect crystal, and any on an element, but not those behind its hull of competing phases."]}}